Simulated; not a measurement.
{"formula": "Ti6FeZn2", "space_group": "P-62m", "property": "relaxed structure and formation energy", "method": {"name": "r²SCAN", "program": "dft", "known_error": "On magnetic metals in our tests, it missed measured formation enthalpies by 0.08 eV per atom and volumes by 2% on average. Its competing phases and elements may have used any of our builds. Put on one zero, their energies agreed within 0.13 meV per atom in nine of ten, but about one magnetic run in fifty ended in another state."}, "notes": ["A learned potential took the relaxation's first steps, and DFT finished it. No distortion of lower symmetry was looked for, except any that an order of spins or orbitals brings, so the crystal may be unstable against one.", "The hull is built from a list of measured and predicted phases of these elements, in the same method. Most of those were relaxed by a learned potential and then loosely by DFT, which in a few left the potential's cell as it was.", "In our tests the cohesive energies of 22 transition metals missed by 0.4 eV per atom on average, and a compound carries its elements' errors in proportion.", "The states at the Fermi level are averaged over about 0.1 eV.", "A label such as Ti1 counts that element's sites, in the structure's order.", "The formation energy is relative to ω-Ti (lower in r²SCAN than its usual form), ferromagnetic bcc Fe and hcp Zn.", "Our list of phases has no other structure of this formula, so none was compared.", "r²SCAN puts the magnetic metals Cr, Fe and Co too low in energy beside many of their compounds, so one that has been made can seem unstable, most of all where that element is among its competing phases. In our tests, the formation energies of CoSb, Co₂P, Zr₂Co, HfCo₂, FeGe, FeSi and Cr₃Si lay about 0.1 to 0.2 eV per atom above measured ones, but those of Pt's alloys with Cr or Fe (CrPt₃, FePt, FePt₃ and Fe₃Pt) lay about as far below.", "r²SCAN can give a metal moments that are too large, or that the real one lacks, and can choose the wrong order."], "values": {"formation_energy_eV_per_atom": -0.088, "energy_above_hull_meV_per_atom": 83, "cohesive_energy_eV_per_atom": 4.06, "band_gap_eV": 0.0, "states_at_fermi_level_per_eV_per_atom": 1.19, "unenhanced_sommerfeld_coefficient_mJ_per_K2_per_mol_of_atoms": 2.82, "density_g_per_cm3": 5.52, "volume_Å3_per_atom": 15.84, "magnetic_order": "antiferromagnetic", "kind_of_order_is_decided_in_this_method": true, "net_moment_μB_per_formula_unit": 0.0, "dimensions_of_bonding": 3, "is_polar": false, "nearest_neighbours_Å": {"Ti–Fe": 2.4, "Ti–Zn": 2.73}, "neighbours": {"Ti1": "4 Zn at 2.73 Å, 1 Fe at 2.87 Å and 8 Ti (4 at 2.94 and 4 at 3.04 Å)", "Ti2": "2 Fe at 2.40 Å (78° apart), 2 Zn at 2.80 Å and 10 Ti (4 at 2.94, 4 at 3.04 and 2 at 3.22 Å)", "Fe": "9 Ti (6 at 2.40 and 3 at 2.87 Å)", "Zn": "9 Ti (6 at 2.73 and 3 at 2.80 Å) and 2 Zn at 3.04 Å"}, "shortest_distances_of_other_pairs_Å": {"Fe–Fe": 3.04}, "lowest_mixture_of_other_formulas": [{"formula": "Ti2Zn", "space_group": "I4/mmm", "share_of_atoms": 0.667, "formation_energy_eV_per_atom": -0.18, "structure_is_from": "the Materials Project"}, {"formula": "TiFe", "space_group": "Pm-3m", "share_of_atoms": 0.222, "formation_energy_eV_per_atom": -0.228, "structure_is_from": "the Materials Project"}, {"formula": "Ti", "share_of_atoms": 0.111}], "energy_above_that_mixture_meV_per_atom": 83}, "structure": {"cell": {"a": 7.357, "c": 3.04}, "sites": [["Ti", "3f", 0.3898, 0, 0], ["Ti", "3g", 0.747, 0, 0.5], ["Fe", "1a", 0, 0, 0], ["Zn", "2d", "1/3", "2/3", 0.5]], "relaxed_in": "r²SCAN", "before_relaxation": {"source": "a calculated one from the Alexandria database", "space_group": "P-62m", "cell": {"a": 7.433, "c": 2.988}, "sites": [["Ti", "3f", 0.3866, 0, 0], ["Ti", "3g", 0.7459, 0, 0.5], ["Fe", "1a", 0, 0, 0], ["Zn", "2d", "1/3", "2/3", 0.5]]}}, "run_times": {"relaxation_and_ground_state": ["The learned potential PET-OMat, first guess at the structure, which DFT may not use (9 atoms): 13 s on 4 vCPUs (Intel Xeon).", "r²SCAN single point, 9 runs: from 19 s (9 atoms, 300 k-points, light settings) to 2.4 min (18 atoms, 150 k-points, spin-polarised, light settings) on 4 vCPUs, summing to 9.7 min.", "r²SCAN single point, 10 runs (spin-polarised): from 30 s (18 atoms, 216 k-points, light settings) to 5.2 min (36 atoms, 144 k-points, light settings) on 16 vCPUs, summing to 17 min.", "r²SCAN relaxation, 3 runs (spin-polarised): from 32 s (9 atoms, 325 k-points, 7 steps) to 69 s (18 atoms, 144 k-points, 5 steps) on 16 vCPUs, summing to 2.6 min.", "r²SCAN single point, 3 runs (9 atoms, spin-polarised, light settings): from 2.6 min (275 k-points) to 7.3 min (432 k-points) on 4 vCPUs, summing to 14 min.", "r²SCAN single point (9 atoms, 300 k-points, spin-polarised, light settings): 90 s on 16 vCPUs (AMD EPYC).", "r²SCAN single point, with its SCF unconverged (9 atoms, 300 k-points, spin-polarised, light settings): 3.8 min on 4 vCPUs (AMD EPYC).", "r²SCAN single point with band energies (18 atoms, 312 k-points, bands at 167 k-points, spin-polarised): 95 s on 16 vCPUs (AMD EPYC).", "Together these used 7.9 vCPU-hours."]}}